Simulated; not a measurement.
{"formula": "Na6CaI8", "space_group": "Fm-3m", "property": "Bader charges", "method": {"name": "r²SCAN+rVV10, with Bader's analysis of the density", "program": "our DFT code", "known_error": "In our tests on over 100 crystals, our DFT code's and VASP's mean charges of an element differed by 0.01 e in the median, and by about 0.3 e at most, in perchlorates, where our DFT code's match a calculation with all the electrons."}, "notes": ["A Bader charge is not an oxidation state: in a salt it's usually smaller, and in an alloy it also counts how the atoms share the space.", "Our own script averages the atoms' charges, and gives any maximum of the density on a bond between two like atoms of a non-metal or metalloid to those atoms.", "The values leave out spin–orbit coupling.", "The remaining notes are on the crystal's structure and ground state.", "The gap of a halide in r²SCAN+rVV10 is typically 25 to 35% too narrow, by our tests.", "With spin–orbit coupling a gap in r²SCAN+rVV10 is usually too narrow, so it needn't be nearer the real one than the gap without."], "structure": {"cell": {"a": 12.767}, "sites": [["Na", "24d", 0, 0.25, 0.25], ["Ca", "4a", 0, 0, 0], ["I", "8c", 0.25, 0.25, 0.25], ["I", "24e", 0.2459, 0, 0]], "relaxed_in": "r²SCAN+rVV10", "starting_structure": "a calculated one from the Alexandria database"}, "values": {"mean_charges_e": {"Na": 0.87, "Ca": 1.52, "I": -0.84}, "mean_basin_volumes_Å3": {"Na": 10.1, "Ca": 14.6, "I": 55.1}}, "ground_state": {"method": "r²SCAN+rVV10", "program": "our DFT code", "energy_above_hull_meV_per_atom": 1, "magnetic_order": "none"}, "run_times": {"this_property": ["Our DFT code, r²SCAN+rVV10 single point with Bader charges (15 atoms, 4×4×4 k-mesh): 25 s on 4 vCPUs (AMD EPYC)."]}}